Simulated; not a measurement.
{"material": "amorphous Nb₀.₈Y₀.₂O₂.₃ on 4H-SiC", "family": "amorphous insulators on GaN and silicon carbide", "design": {"channel": "4H-SiC", "host": "Nb", "guest": "Y", "share": 0.2, "nitrogen": 0}, "what": "one periodic stack of amorphous Nb₀.₈Y₀.₂O₂.₃ and 4H-SiC(0001), with two interfaces", "formula": "Nb24Y6C120H24O81Si120", "method": "Quenched from the melt with the learned potential PET-MAD, and partly relaxed in r²SCAN with the channel's inner planes held. The barriers use this stack's line-up, HSE06 edges for the channel, and dielectric-dependent PBE0 edges for the vibrating glass. The channel is two mirrored halves, whose backs are capped with hydrogen and face each other across a gap.", "check_against_measurements": {"summary": "Barriers for holes were compared with 18 photoemission values from three groups, mostly of simple oxides on GaN. A change of insulator within one group's values was 0.63 eV off, against 1.03 eV for predicting no change, but among the metal oxides alone it was hardly better than predicting no change. Barriers for electrons failed the same check (1.6 eV off, no better than no change), and oxynitrides, the interface's own dipole and the other properties are unchecked.", "properties": {"barrier for holes": {"bar": "missed, with an error in a change of 0.63 eV, where 0.5 was allowed and predicting no change gives 1.03", "least_change_taken_as_resolved": "0.65 eV"}}, "failed": {"barrier for electrons": "an error in a change of 1.63 eV, against a bar of 0.50 and 1.60 for predicting no change"}}, "known_limit": "Against 12 measured cases on GaN and SiC, ten of this method's conduction edges were within about 0.8 eV, as often high as low. MgO's was about 3 eV too low, and that of an oxide of Al and Ti 1.5 eV too high. So a change in the barrier for electrons between insulators was no better than predicting none.", "caveats": ["By our own rule, a cell is partly crystallised if its cations' strongest Bragg peak is over half a perfect crystal's. Glassy ones have 0.15 to 0.4 of it, and some lie between.", "The hybrid's gaps of these glasses can miss those of real films by about 2 eV either way. Silica's is 9.9 eV against a measured 8.9 (Afanas'ev and Stesmans, 2000), and MgO's barriers on GaN are 2.3 eV for holes and 0.1 for electrons, against a measured 1.2 and 2.8 (Supardan and colleagues, 2019)."], "quench_ps": 13.8, "partly_crystallised": false, "strongest_bragg_peak_of_the_cations": 0.265, "barriers_ev": {"electrons": 0.011, "holes": 2.153}, "r2scan_gap_at_one_k_point_ev": 1.818, "largest_force_left_ev_angstrom": 0.202, "structure_from_learned_potential": {"lattice_angstrom": [[9.228, 5.328, 0.0], [-9.228, 5.328, 0.0], [0.0, 0.0, 52.138]], "sites_fractional": [["Si", 0.0016, 0.5054, 0.5261], ["Si", 0.1678, 0.8319, 0.5254], ["Si", 0.9988, 0.0094, 0.528], ["Si", 0.1638, 0.3371, 0.526], ["Si", 0.334, 0.6679, 0.5267], ["Si", 0.3332, 0.1675, 0.5261], ["Si", 0.4972, 0.4952, 0.5272], ["Si", 0.6629, 0.839, 0.5273], ["Si", 0.4962, 0.0013, 0.524], ["Si", 0.6659, 0.3322, 0.526], ["Si", 0.8313, 0.667, 0.5195], ["Si", 0.8309, 0.1697, 0.5261], ["C", 0.1684, 0.6685, 0.5132], ["C", 0.3288, 0.0006, 0.5129], ["C", 0.1662, 0.1692, 0.5146], ["C", 0.334, 0.5004, 0.5144], ["C", 0.4988, 0.8342, 0.5134], ["C", 0.4992, 0.3329, 0.5139], ["C", 0.6634, 0.6684, 0.5152], ["C", 0.8317, 0.0014, 0.5145], ["C", 0.6659, 0.1676, 0.5131], ["C", 0.8324, 0.501, 0.5133], ["C", 0.9995, 0.8376, 0.5157], ["C", 0.9975, 0.3359, 0.5137], ["Si", 0.1679, 0.6671, 0.4774], ["Si", 0.3327, 0.0001, 0.4771], ["Si", 0.1665, 0.1673, 0.4779], ["Si", 0.3331, 0.4996, 0.4779], ["Si", 0.4998, 0.8334, 0.4775], ["Si", 0.4991, 0.3327, 0.4776], ["Si", 0.6652, 0.6668, 0.4773], ["Si", 0.833, 0.0006, 0.4779], ["Si", 0.6668, 0.1667, 0.4773], ["Si", 0.8331, 0.4995, 0.4768], ["Si", 0.0006, 0.8351, 0.4773], ["Si", 0.9997, 0.3338, 0.4776], ["C", 0.1667, 0.5, 0.4653], ["C", 0.3333, 0.8333, 0.4653], ["C", 0.1667, 1.0, 0.4653], ["C", 0.3333, 0.3333, 0.4653], ["C", 0.5, 0.6667, 0.4653], ["C", 0.5, 0.1667, 0.4653], ["C", 0.6667, 0.5, 0.4653], ["C", 0.8333, 0.8333, 0.4653], ["C", 0.6667, 1.0, 0.4653], ["C", 0.8333, 0.3333, 0.4653], ["C", 0.0, 0.6667, 0.4653], ["C", 0.0, 0.1667, 0.4653], ["Si", 0.1667, 0.5, 0.429], ["Si", 0.3333, 0.8333, 0.429], ["Si", 0.1667, 1.0, 0.429], ["Si", 0.3333, 0.3333, 0.429], ["Si", 0.5, 0.6667, 0.429], ["Si", 0.5, 0.1667, 0.429], ["Si", 0.6667, 0.5, 0.429], ["Si", 0.8333, 0.8333, 0.429], ["Si", 0.6667, 1.0, 0.429], ["Si", 0.8333, 0.3333, 0.429], ["Si", 0.0, 0.6667, 0.429], ["Si", 0.0, 0.1667, 0.429], ["C", 0.1667, 0.6667, 0.4169], ["C", 0.3333, 0.0, 0.4169], ["C", 0.1667, 0.1667, 0.4169], ["C", 0.3333, 0.5, 0.4169], ["C", 0.5, 0.8333, 0.4169], ["C", 0.5, 0.3333, 0.4169], ["C", 0.6667, 0.6667, 0.4169], ["C", 0.8333, 0.0, 0.4169], ["C", 0.6667, 0.1667, 0.4169], ["C", 0.8333, 0.5, 0.4169], ["C", 0.0, 0.8333, 0.4169], ["C", 0.0, 0.3333, 0.4169], ["Si", 0.1667, 0.6667, 0.3807], ["Si", 0.3333, 0.0, 0.3807], ["Si", 0.1667, 0.1667, 0.3807], ["Si", 0.3333, 0.5, 0.3807], ["Si", 0.5, 0.8333, 0.3807], ["Si", 0.5, 0.3333, 0.3807], ["Si", 0.6667, 0.6667, 0.3807], ["Si", 0.8333, 0.0, 0.3807], ["Si", 0.6667, 0.1667, 0.3807], ["Si", 0.8333, 0.5, 0.3807], ["Si", 0.0, 0.8333, 0.3807], ["Si", 0.0, 0.3333, 0.3807], ["C", 1.0, 0.5, 0.3688], ["C", 0.1667, 0.8333, 0.3688], ["C", 0.0, 0.0, 0.3688], ["C", 0.1667, 0.3333, 0.3688], ["C", 0.3333, 0.6667, 0.3688], ["C", 0.3333, 0.1667, 0.3688], ["C", 0.5, 0.5, 0.3688], ["C", 0.6667, 0.8333, 0.3688], ["C", 0.5, 1.0, 0.3688], ["C", 0.6667, 0.3333, 0.3688], ["C", 0.8333, 0.6667, 0.3688], ["C", 0.8333, 0.1667, 0.3688], ["Si", 1.0, 0.5, 0.3324], ["Si", 0.1667, 0.8333, 0.3324], ["Si", 0.0, 0.0, 0.3324], ["Si", 0.1667, 0.3333, 0.3324], ["Si", 0.3333, 0.6667, 0.3324], ["Si", 0.3333, 0.1667, 0.3324], ["Si", 0.5, 0.5, 0.3324], ["Si", 0.6667, 0.8333, 0.3324], ["Si", 0.5, 1.0, 0.3324], ["Si", 0.6667, 0.3333, 0.3324], ["Si", 0.8333, 0.6667, 0.3324], ["Si", 0.8333, 0.1667, 0.3324], ["C", 0.1667, 0.6667, 0.3203], ["C", 0.3333, 0.0, 0.3203], ["C", 0.1667, 0.1667, 0.3203], ["C", 0.3333, 0.5, 0.3203], ["C", 0.5, 0.8333, 0.3203], ["C", 0.5, 0.3333, 0.3203], ["C", 0.6667, 0.6667, 0.3203], ["C", 0.8333, 0.0, 0.3203], ["C", 0.6667, 0.1667, 0.3203], ["C", 0.8333, 0.5, 0.3203], ["C", 0.0, 0.8333, 0.3203], ["C", 0.0, 0.3333, 0.3203], ["H", 0.1667, 0.6667, 0.2998], ["H", 0.3333, 0.0, 0.2998], ["H", 0.1667, 0.1667, 0.2998], ["H", 0.3333, 0.5, 0.2998], ["H", 0.5, 0.8333, 0.2998], ["H", 0.5, 0.3333, 0.2998], ["H", 0.6667, 0.6667, 0.2998], ["H", 0.8333, 0.0, 0.2998], ["H", 0.6667, 0.1667, 0.2998], ["H", 0.8333, 0.5, 0.2998], ["H", 0.0, 0.8333, 0.2998], ["H", 0.0, 0.3333, 0.2998], ["Si", 0.9977, 0.4991, 0.9987], ["Si", 0.166, 0.8351, 0.0004], ["Si", 0.9995, 0.0009, 0.0001], ["Si", 0.1682, 0.3358, 0.0008], ["Si", 0.3325, 0.6675, 1.0], ["Si", 0.3366, 0.1697, 0.9992], ["Si", 0.5024, 0.5037, 0.9993], ["Si", 0.6671, 0.8318, 0.9996], ["Si", 0.5002, 0.9995, 0.0001], ["Si", 0.6655, 0.3356, 0.9986], ["Si", 0.8344, 0.6697, 0.9987], ["Si", 0.8343, 0.1672, 0.0001], ["C", 0.1656, 0.6671, 0.0116], ["C", 0.3342, 0.0015, 0.0118], ["C", 0.1677, 0.1672, 0.0116], ["C", 0.3353, 0.5026, 0.0122], ["C", 0.5008, 0.8331, 0.0121], ["C", 0.5006, 0.3361, 0.0119], ["C", 0.6683, 0.6677, 0.0119], ["C", 0.8324, 0.9997, 0.0121], ["C", 0.6672, 0.1686, 0.0112], ["C", 0.8323, 0.5016, 0.0112], ["C", 0.9996, 0.8346, 0.0122], ["C", 0.9998, 0.3337, 0.0121], ["Si", 0.1663, 0.6666, 0.0479], ["Si", 0.3335, 0.0004, 0.0481], ["Si", 0.167, 0.1666, 0.048], ["Si", 0.334, 0.5006, 0.0482], ["Si", 0.5002, 0.8331, 0.0481], ["Si", 0.5003, 0.3341, 0.0479], ["Si", 0.667, 0.6667, 0.048], ["Si", 0.833, 0.9998, 0.0482], ["Si", 0.6668, 0.1673, 0.0478], ["Si", 0.8329, 0.5004, 0.0476], ["Si", 0.9995, 0.8332, 0.0482], ["Si", 0.9997, 0.3334, 0.0481], ["C", 0.1667, 0.5, 0.0603], ["C", 0.3333, 0.8333, 0.0603], ["C", 0.1667, 1.0, 0.0603], ["C", 0.3333, 0.3333, 0.0603], ["C", 0.5, 0.6667, 0.0603], ["C", 0.5, 0.1667, 0.0603], ["C", 0.6667, 0.5, 0.0603], ["C", 0.8333, 0.8333, 0.0603], ["C", 0.6667, 1.0, 0.0603], ["C", 0.8333, 0.3333, 0.0603], ["C", 0.0, 0.6667, 0.0603], ["C", 0.0, 0.1667, 0.0603], ["Si", 0.1667, 0.5, 0.0966], ["Si", 0.3333, 0.8333, 0.0966], ["Si", 0.1667, 1.0, 0.0966], ["Si", 0.3333, 0.3333, 0.0966], ["Si", 0.5, 0.6667, 0.0966], ["Si", 0.5, 0.1667, 0.0966], ["Si", 0.6667, 0.5, 0.0966], ["Si", 0.8333, 0.8333, 0.0966], ["Si", 0.6667, 1.0, 0.0966], ["Si", 0.8333, 0.3333, 0.0966], ["Si", 0.0, 0.6667, 0.0966], ["Si", 0.0, 0.1667, 0.0966], ["C", 0.1667, 0.6667, 0.1087], ["C", 0.3333, 0.0, 0.1087], ["C", 0.1667, 0.1667, 0.1087], ["C", 0.3333, 0.5, 0.1087], ["C", 0.5, 0.8333, 0.1087], ["C", 0.5, 0.3333, 0.1087], ["C", 0.6667, 0.6667, 0.1087], ["C", 0.8333, 0.0, 0.1087], ["C", 0.6667, 0.1667, 0.1087], ["C", 0.8333, 0.5, 0.1087], ["C", 0.0, 0.8333, 0.1087], ["C", 0.0, 0.3333, 0.1087], ["Si", 0.1667, 0.6667, 0.1449], ["Si", 0.3333, 0.0, 0.1449], ["Si", 0.1667, 0.1667, 0.1449], ["Si", 0.3333, 0.5, 0.1449], ["Si", 0.5, 0.8333, 0.1449], ["Si", 0.5, 0.3333, 0.1449], ["Si", 0.6667, 0.6667, 0.1449], ["Si", 0.8333, 0.0, 0.1449], ["Si", 0.6667, 0.1667, 0.1449], ["Si", 0.8333, 0.5, 0.1449], ["Si", 0.0, 0.8333, 0.1449], ["Si", 0.0, 0.3333, 0.1449], ["C", 1.0, 0.5, 0.1568], ["C", 0.1667, 0.8333, 0.1568], ["C", 0.0, 0.0, 0.1568], ["C", 0.1667, 0.3333, 0.1568], ["C", 0.3333, 0.6667, 0.1568], ["C", 0.3333, 0.1667, 0.1568], ["C", 0.5, 0.5, 0.1568], ["C", 0.6667, 0.8333, 0.1568], ["C", 0.5, 1.0, 0.1568], ["C", 0.6667, 0.3333, 0.1568], ["C", 0.8333, 0.6667, 0.1568], ["C", 0.8333, 0.1667, 0.1568], ["Si", 1.0, 0.5, 0.1932], ["Si", 0.1667, 0.8333, 0.1932], ["Si", 0.0, 0.0, 0.1932], ["Si", 0.1667, 0.3333, 0.1932], ["Si", 0.3333, 0.6667, 0.1932], ["Si", 0.3333, 0.1667, 0.1932], ["Si", 0.5, 0.5, 0.1932], ["Si", 0.6667, 0.8333, 0.1932], ["Si", 0.5, 1.0, 0.1932], ["Si", 0.6667, 0.3333, 0.1932], ["Si", 0.8333, 0.6667, 0.1932], ["Si", 0.8333, 0.1667, 0.1932], ["C", 0.1667, 0.6667, 0.2053], ["C", 0.3333, 0.0, 0.2053], ["C", 0.1667, 0.1667, 0.2053], ["C", 0.3333, 0.5, 0.2053], ["C", 0.5, 0.8333, 0.2053], ["C", 0.5, 0.3333, 0.2053], ["C", 0.6667, 0.6667, 0.2053], ["C", 0.8333, 0.0, 0.2053], ["C", 0.6667, 0.1667, 0.2053], ["C", 0.8333, 0.5, 0.2053], ["C", 0.0, 0.8333, 0.2053], ["C", 0.0, 0.3333, 0.2053], ["H", 0.1667, 0.6667, 0.2258], ["H", 0.3333, 0.0, 0.2258], ["H", 0.1667, 0.1667, 0.2258], ["H", 0.3333, 0.5, 0.2258], ["H", 0.5, 0.8333, 0.2258], ["H", 0.5, 0.3333, 0.2258], ["H", 0.6667, 0.6667, 0.2258], ["H", 0.8333, 0.0, 0.2258], ["H", 0.6667, 0.1667, 0.2258], ["H", 0.8333, 0.5, 0.2258], ["H", 0.0, 0.8333, 0.2258], ["H", 0.0, 0.3333, 0.2258], ["O", 0.6532, 0.3315, 0.9674], ["O", 0.7988, 0.3389, 0.8941], ["O", 0.5016, 0.2481, 0.8641], ["Nb", 0.0757, 0.0603, 0.8901], ["Y", 0.1539, 0.617, 0.5866], ["Y", 0.5181, 0.6565, 0.5859], ["O", 0.619, 0.8024, 0.8505], ["O", 0.3094, 0.3337, 0.7215], ["Nb", 0.2906, 0.4744, 0.9425], ["Nb", 0.5731, 0.6667, 0.6687], ["Y", 0.5624, 0.3543, 0.5878], ["O", 0.1965, 0.5871, 0.6896], ["O", 0.9889, 0.4899, 0.9683], ["O", 0.6188, 0.032, 0.8776], ["O", 0.5055, 0.4914, 0.5585], ["O", 0.2886, 0.7857, 0.6453], ["O", 0.1257, 0.9781, 0.9185], ["O", 0.3364, 0.6637, 0.5577], ["O", 0.9095, 0.5047, 0.6572], ["Nb", 0.9139, 0.3611, 0.6319], ["Nb", 0.6805, 0.8795, 0.8797], ["O", 0.996, 0.6752, 0.9238], ["O", 0.7424, 0.3852, 0.6192], ["Nb", 0.3978, 0.9794, 0.6317], ["Nb", 0.9422, 0.2343, 0.7463], ["Nb", 0.3103, 0.9917, 0.5795], ["O", 0.3661, 0.8554, 0.5961], ["O", 0.5077, 0.5126, 0.9678], ["O", 0.4927, 0.1279, 0.5992], ["O", 0.8388, 0.1564, 0.9684], ["O", 0.6691, 0.8297, 0.9679], ["O", 0.2237, 0.241, 0.8828], ["Nb", 0.1197, 0.6489, 0.6633], ["Y", 0.9373, 0.4521, 0.929], ["Nb", 0.4727, 0.8454, 0.9431], ["O", 0.1431, 0.3303, 0.5573], ["O", 0.4283, 0.5918, 0.6461], ["O", 0.8604, 0.192, 0.6488], ["Nb", 0.272, 0.4012, 0.6278], ["O", 0.1786, 0.349, 0.9698], ["Nb", 0.2108, 0.1536, 0.7381], ["O", 0.8392, 0.687, 0.9672], ["O", 0.1386, 0.0042, 0.8615], ["O", 0.417, 0.3708, 0.6187], ["O", 0.1483, 0.4679, 0.9229], ["O", 0.3565, 0.8474, 0.921], ["O", 0.9974, 0.6651, 0.6159], ["O", 0.1721, 0.8365, 0.5572], ["O", 0.217, 0.3305, 0.6683], ["O", 0.8883, 0.2926, 0.7779], ["O", 0.6673, 0.954, 0.9257], ["Nb", 0.2471, 0.4358, 0.6981], ["O", 0.6483, 0.8401, 0.5587], ["O", 0.348, 0.0718, 0.6559], ["O", 0.0787, 0.3645, 0.7211], ["O", 0.5139, 0.1999, 0.9183], ["O", 0.3368, 0.1589, 0.5581], ["O", 0.8847, 0.9949, 0.8768], ["O", 0.1159, 0.4818, 0.6402], ["Nb", 0.0239, 0.8264, 0.9427], ["O", 0.6571, 0.8653, 0.6691], ["O", 0.3116, 0.3368, 0.8343], ["O", 0.3096, 0.0661, 0.7555], ["O", 0.926, 0.9621, 0.6463], ["O", 0.589, 0.0246, 0.6335], ["Nb", 0.7245, 0.2288, 0.8013], ["O", 0.9772, 0.3637, 0.5981], ["O", 0.6753, 0.3365, 0.5564], ["O", 0.8514, 0.8441, 0.9309], ["Y", 0.6268, 0.0118, 0.5856], ["O", 0.6009, 0.2955, 0.7879], ["O", 0.3526, 0.1786, 0.9681], ["O", 0.6575, 0.5012, 0.928], ["O", 0.0053, 0.5255, 0.5562], ["O", 0.6542, 0.7166, 0.9], ["Nb", 0.6603, 0.219, 0.8719], ["O", 0.7859, 0.1256, 0.7303], ["O", 0.2962, 0.5309, 0.6019], ["O", 0.4942, 0.984, 0.969], ["O", 0.3534, 0.3564, 0.9284], ["O", 0.1543, 0.8395, 0.969], ["O", 0.718, 0.6253, 0.6574], ["O", 0.2195, 0.9795, 0.6096], ["O", 0.8406, 0.0787, 0.6033], ["Nb", 0.6595, 0.6679, 0.9359], ["O", 0.6195, 0.0468, 0.7979], ["O", 0.1431, 0.0502, 0.7085], ["O", 0.6945, 0.5939, 0.6022], ["O", 0.0744, 0.7857, 0.6738], ["Nb", 0.8105, 0.5834, 0.6277], ["O", 0.326, 0.1054, 0.8173], ["O", 0.484, 0.0047, 0.5548], ["Nb", 0.3121, 0.1988, 0.8508], ["Nb", 0.3926, 0.186, 0.7854], ["O", 0.3182, 0.2913, 0.7741], ["O", 0.126, 0.2294, 0.6105], ["Nb", 0.0025, 0.1909, 0.5812], ["O", 0.4556, 0.5813, 0.6981], ["O", 0.9904, 0.998, 0.9686], ["O", 0.3346, 0.6688, 0.9684], ["O", 0.6449, 0.832, 0.6147], ["O", 0.0022, 0.0372, 0.5595], ["O", 0.7483, 0.2644, 0.8382], ["O", 0.9793, 0.1386, 0.9209], ["Nb", 0.8509, 0.0261, 0.9443], ["Nb", 0.7675, 0.9778, 0.6381], ["O", 0.0362, 0.1234, 0.753], ["Y", 0.1266, 0.0069, 0.6675], ["Nb", 0.4968, 0.3035, 0.9422], ["O", 0.4679, 0.6576, 0.9315], ["O", 0.8289, 0.1633, 0.5577]]}, "structure_after_r2scan": {"lattice_angstrom": [[9.228, 5.328, 0.0], [-9.228, 5.328, 0.0], [0.0, 0.0, 52.138]], "sites_fractional": [["Si", 0.0021, 0.5051, 0.5262], ["Si", 0.168, 0.8304, 0.5252], ["Si", 0.998, 0.0074, 0.528], ["Si", 0.1641, 0.3352, 0.5258], ["Si", 0.3342, 0.6657, 0.5267], ["Si", 0.334, 0.1656, 0.5263], ["Si", 0.4979, 0.494, 0.5272], ["Si", 0.6626, 0.8363, 0.5273], ["Si", 0.4969, 0.9995, 0.5243], ["Si", 0.6666, 0.3313, 0.5259], ["Si", 0.8317, 0.6656, 0.5199], ["Si", 0.8301, 0.1666, 0.5262], ["C", 0.1689, 0.6672, 0.5131], ["C", 0.33, 0.9995, 0.513], ["C", 0.1667, 0.1676, 0.5148], ["C", 0.3339, 0.4986, 0.5144], ["C", 0.4986, 0.8326, 0.5135], ["C", 0.4993, 0.3315, 0.514], ["C", 0.6638, 0.6669, 0.5151], ["C", 0.8314, 0.9995, 0.5144], ["C", 0.666, 0.1661, 0.5132], ["C", 0.8327, 0.5, 0.5132], ["C", 0.9996, 0.8367, 0.5157], ["C", 0.9972, 0.3343, 0.514], ["Si", 0.1681, 0.6668, 0.4774], ["Si", 0.333, 0.9999, 0.4772], ["Si", 0.1666, 0.167, 0.478], ["Si", 0.3331, 0.4992, 0.4779], ["Si", 0.4997, 0.8332, 0.4776], ["Si", 0.499, 0.3324, 0.4777], ["Si", 0.6653, 0.6665, 0.4773], ["Si", 0.8328, 0.0002, 0.478], ["Si", 0.6667, 0.1664, 0.4774], ["Si", 0.8331, 0.4993, 0.4768], ["Si", 0.0003, 0.8347, 0.4773], ["Si", 0.9995, 0.3335, 0.4778], ["C", 0.1667, 0.5, 0.4653], ["C", 0.3333, 0.8333, 0.4653], ["C", 0.1667, 1.0, 0.4653], ["C", 0.3333, 0.3333, 0.4653], ["C", 0.5, 0.6667, 0.4653], ["C", 0.5, 0.1667, 0.4653], ["C", 0.6667, 0.5, 0.4653], ["C", 0.8333, 0.8333, 0.4653], ["C", 0.6667, 1.0, 0.4653], ["C", 0.8333, 0.3333, 0.4653], ["C", 0.0, 0.6667, 0.4653], ["C", 0.0, 0.1667, 0.4653], ["Si", 0.1667, 0.5, 0.429], ["Si", 0.3333, 0.8333, 0.429], ["Si", 0.1667, 1.0, 0.429], ["Si", 0.3333, 0.3333, 0.429], ["Si", 0.5, 0.6667, 0.429], ["Si", 0.5, 0.1667, 0.429], ["Si", 0.6667, 0.5, 0.429], ["Si", 0.8333, 0.8333, 0.429], ["Si", 0.6667, 1.0, 0.429], ["Si", 0.8333, 0.3333, 0.429], ["Si", 0.0, 0.6667, 0.429], ["Si", 0.0, 0.1667, 0.429], ["C", 0.1667, 0.6667, 0.4169], ["C", 0.3333, 0.0, 0.4169], ["C", 0.1667, 0.1667, 0.4169], ["C", 0.3333, 0.5, 0.4169], ["C", 0.5, 0.8333, 0.4169], ["C", 0.5, 0.3333, 0.4169], ["C", 0.6667, 0.6667, 0.4169], ["C", 0.8333, 0.0, 0.4169], ["C", 0.6667, 0.1667, 0.4169], ["C", 0.8333, 0.5, 0.4169], ["C", 0.0, 0.8333, 0.4169], ["C", 0.0, 0.3333, 0.4169], ["Si", 0.1667, 0.6667, 0.3807], ["Si", 0.3333, 0.0, 0.3807], ["Si", 0.1667, 0.1667, 0.3807], ["Si", 0.3333, 0.5, 0.3807], ["Si", 0.5, 0.8333, 0.3807], ["Si", 0.5, 0.3333, 0.3807], ["Si", 0.6667, 0.6667, 0.3807], ["Si", 0.8333, 0.0, 0.3807], ["Si", 0.6667, 0.1667, 0.3807], ["Si", 0.8333, 0.5, 0.3807], ["Si", 0.0, 0.8333, 0.3807], ["Si", 0.0, 0.3333, 0.3807], ["C", 1.0, 0.5, 0.3688], ["C", 0.1667, 0.8333, 0.3688], ["C", 0.0, 0.0, 0.3688], ["C", 0.1667, 0.3333, 0.3688], ["C", 0.3333, 0.6667, 0.3688], ["C", 0.3333, 0.1667, 0.3688], ["C", 0.5, 0.5, 0.3688], ["C", 0.6667, 0.8333, 0.3688], ["C", 0.5, 1.0, 0.3688], ["C", 0.6667, 0.3333, 0.3688], ["C", 0.8333, 0.6667, 0.3688], ["C", 0.8333, 0.1667, 0.3688], ["Si", 1.0, 0.5, 0.3324], ["Si", 0.1667, 0.8333, 0.3324], ["Si", 0.0, 0.0, 0.3324], ["Si", 0.1667, 0.3333, 0.3324], ["Si", 0.3333, 0.6667, 0.3324], ["Si", 0.3333, 0.1667, 0.3324], ["Si", 0.5, 0.5, 0.3324], ["Si", 0.6667, 0.8333, 0.3324], ["Si", 0.5, 1.0, 0.3324], ["Si", 0.6667, 0.3333, 0.3324], ["Si", 0.8333, 0.6667, 0.3324], ["Si", 0.8333, 0.1667, 0.3324], ["C", 0.1667, 0.6667, 0.3203], ["C", 0.3333, 0.0, 0.3203], ["C", 0.1667, 0.1667, 0.3203], ["C", 0.3333, 0.5, 0.3203], ["C", 0.5, 0.8333, 0.3203], ["C", 0.5, 0.3333, 0.3203], ["C", 0.6667, 0.6667, 0.3203], ["C", 0.8333, 0.0, 0.3203], ["C", 0.6667, 0.1667, 0.3203], ["C", 0.8333, 0.5, 0.3203], ["C", 0.0, 0.8333, 0.3203], ["C", 0.0, 0.3333, 0.3203], ["H", 0.1667, 0.6667, 0.2998], ["H", 0.3333, 0.0, 0.2998], ["H", 0.1667, 0.1667, 0.2998], ["H", 0.3333, 0.5, 0.2998], ["H", 0.5, 0.8333, 0.2998], ["H", 0.5, 0.3333, 0.2998], ["H", 0.6667, 0.6667, 0.2998], ["H", 0.8333, 0.0, 0.2998], ["H", 0.6667, 0.1667, 0.2998], ["H", 0.8333, 0.5, 0.2998], ["H", 0.0, 0.8333, 0.2998], ["H", 0.0, 0.3333, 0.2998], ["Si", 0.9981, 0.4979, 0.9987], ["Si", 0.1663, 0.834, 0.0007], ["Si", 0.0001, 0.0, 0.0003], ["Si", 0.1688, 0.3343, 0.0008], ["Si", 0.3328, 0.6654, 0.0001], ["Si", 0.3374, 0.1679, 0.999], ["Si", 0.5023, 0.5011, 0.9997], ["Si", 0.6676, 0.8308, 0.0001], ["Si", 0.5001, 0.9973, 0.0001], ["Si", 0.6656, 0.3332, 0.9989], ["Si", 0.8342, 0.6683, 0.999], ["Si", 0.8346, 0.1658, 0.0002], ["C", 0.1659, 0.6658, 0.0114], ["C", 0.3347, 0.0003, 0.0117], ["C", 0.1687, 0.1661, 0.0113], ["C", 0.3353, 0.5008, 0.0122], ["C", 0.5008, 0.8315, 0.012], ["C", 0.5009, 0.3342, 0.0118], ["C", 0.6681, 0.6661, 0.0119], ["C", 0.8331, 0.999, 0.0122], ["C", 0.6673, 0.1666, 0.0111], ["C", 0.8326, 0.5002, 0.011], ["C", 0.9997, 0.8335, 0.0121], ["C", 0.0004, 0.3327, 0.0118], ["Si", 0.1663, 0.6662, 0.0479], ["Si", 0.3336, 0.0002, 0.0481], ["Si", 0.1672, 0.1664, 0.048], ["Si", 0.334, 0.5003, 0.0483], ["Si", 0.5001, 0.8327, 0.0482], ["Si", 0.5002, 0.3336, 0.048], ["Si", 0.6669, 0.6663, 0.0481], ["Si", 0.8331, 0.9996, 0.0483], ["Si", 0.6668, 0.1668, 0.0479], ["Si", 0.8329, 0.5001, 0.0476], ["Si", 0.9994, 0.833, 0.0482], ["Si", 0.9998, 0.3332, 0.0481], ["C", 0.1667, 0.5, 0.0603], ["C", 0.3333, 0.8333, 0.0603], ["C", 0.1667, 1.0, 0.0603], ["C", 0.3333, 0.3333, 0.0603], ["C", 0.5, 0.6667, 0.0603], ["C", 0.5, 0.1667, 0.0603], ["C", 0.6667, 0.5, 0.0603], ["C", 0.8333, 0.8333, 0.0603], ["C", 0.6667, 1.0, 0.0603], ["C", 0.8333, 0.3333, 0.0603], ["C", 0.0, 0.6667, 0.0603], ["C", 0.0, 0.1667, 0.0603], ["Si", 0.1667, 0.5, 0.0966], ["Si", 0.3333, 0.8333, 0.0966], ["Si", 0.1667, 1.0, 0.0966], ["Si", 0.3333, 0.3333, 0.0966], ["Si", 0.5, 0.6667, 0.0966], ["Si", 0.5, 0.1667, 0.0966], ["Si", 0.6667, 0.5, 0.0966], ["Si", 0.8333, 0.8333, 0.0966], ["Si", 0.6667, 1.0, 0.0966], ["Si", 0.8333, 0.3333, 0.0966], ["Si", 0.0, 0.6667, 0.0966], ["Si", 0.0, 0.1667, 0.0966], ["C", 0.1667, 0.6667, 0.1087], ["C", 0.3333, 0.0, 0.1087], ["C", 0.1667, 0.1667, 0.1087], ["C", 0.3333, 0.5, 0.1087], ["C", 0.5, 0.8333, 0.1087], ["C", 0.5, 0.3333, 0.1087], ["C", 0.6667, 0.6667, 0.1087], ["C", 0.8333, 0.0, 0.1087], ["C", 0.6667, 0.1667, 0.1087], ["C", 0.8333, 0.5, 0.1087], ["C", 0.0, 0.8333, 0.1087], ["C", 0.0, 0.3333, 0.1087], ["Si", 0.1667, 0.6667, 0.1449], ["Si", 0.3333, 0.0, 0.1449], ["Si", 0.1667, 0.1667, 0.1449], ["Si", 0.3333, 0.5, 0.1449], ["Si", 0.5, 0.8333, 0.1449], ["Si", 0.5, 0.3333, 0.1449], ["Si", 0.6667, 0.6667, 0.1449], ["Si", 0.8333, 0.0, 0.1449], ["Si", 0.6667, 0.1667, 0.1449], ["Si", 0.8333, 0.5, 0.1449], ["Si", 0.0, 0.8333, 0.1449], ["Si", 0.0, 0.3333, 0.1449], ["C", 1.0, 0.5, 0.1568], ["C", 0.1667, 0.8333, 0.1568], ["C", 0.0, 0.0, 0.1568], ["C", 0.1667, 0.3333, 0.1568], ["C", 0.3333, 0.6667, 0.1568], ["C", 0.3333, 0.1667, 0.1568], ["C", 0.5, 0.5, 0.1568], ["C", 0.6667, 0.8333, 0.1568], ["C", 0.5, 1.0, 0.1568], ["C", 0.6667, 0.3333, 0.1568], ["C", 0.8333, 0.6667, 0.1568], ["C", 0.8333, 0.1667, 0.1568], ["Si", 1.0, 0.5, 0.1932], ["Si", 0.1667, 0.8333, 0.1932], ["Si", 0.0, 0.0, 0.1932], ["Si", 0.1667, 0.3333, 0.1932], ["Si", 0.3333, 0.6667, 0.1932], ["Si", 0.3333, 0.1667, 0.1932], ["Si", 0.5, 0.5, 0.1932], ["Si", 0.6667, 0.8333, 0.1932], ["Si", 0.5, 1.0, 0.1932], ["Si", 0.6667, 0.3333, 0.1932], ["Si", 0.8333, 0.6667, 0.1932], ["Si", 0.8333, 0.1667, 0.1932], ["C", 0.1667, 0.6667, 0.2053], ["C", 0.3333, 0.0, 0.2053], ["C", 0.1667, 0.1667, 0.2053], ["C", 0.3333, 0.5, 0.2053], ["C", 0.5, 0.8333, 0.2053], ["C", 0.5, 0.3333, 0.2053], ["C", 0.6667, 0.6667, 0.2053], ["C", 0.8333, 0.0, 0.2053], ["C", 0.6667, 0.1667, 0.2053], ["C", 0.8333, 0.5, 0.2053], ["C", 0.0, 0.8333, 0.2053], ["C", 0.0, 0.3333, 0.2053], ["H", 0.1667, 0.6667, 0.2258], ["H", 0.3333, 0.0, 0.2258], ["H", 0.1667, 0.1667, 0.2258], ["H", 0.3333, 0.5, 0.2258], ["H", 0.5, 0.8333, 0.2258], ["H", 0.5, 0.3333, 0.2258], ["H", 0.6667, 0.6667, 0.2258], ["H", 0.8333, 0.0, 0.2258], ["H", 0.6667, 0.1667, 0.2258], ["H", 0.8333, 0.5, 0.2258], ["H", 0.0, 0.8333, 0.2258], ["H", 0.0, 0.3333, 0.2258], ["O", 0.6517, 0.3254, 0.9675], ["O", 0.8048, 0.3342, 0.8962], ["O", 0.4706, 0.1942, 0.865], ["Nb", 0.0733, 0.0573, 0.8903], ["Y", 0.1608, 0.6092, 0.5867], ["Y", 0.5269, 0.6536, 0.5869], ["O", 0.6019, 0.7823, 0.8539], ["O", 0.2968, 0.2914, 0.7191], ["Nb", 0.2982, 0.4692, 0.9427], ["Nb", 0.577, 0.645, 0.6696], ["Y", 0.5558, 0.3404, 0.5874], ["O", 0.1888, 0.5577, 0.6883], ["O", 0.9902, 0.4891, 0.9681], ["O", 0.6353, 0.0297, 0.8802], ["O", 0.5075, 0.4903, 0.5585], ["O", 0.2722, 0.7535, 0.6432], ["O", 0.132, 0.9909, 0.9204], ["O", 0.3369, 0.6578, 0.5576], ["O", 0.9006, 0.4722, 0.6545], ["Nb", 0.905, 0.3251, 0.6291], ["Nb", 0.6827, 0.8658, 0.8817], ["O", 0.0006, 0.6823, 0.9236], ["O", 0.7444, 0.3626, 0.6166], ["Nb", 0.3846, 0.9535, 0.6323], ["Nb", 0.9422, 0.2378, 0.7495], ["Nb", 0.3116, 0.9845, 0.5795], ["O", 0.3666, 0.8445, 0.5961], ["O", 0.5074, 0.5062, 0.9679], ["O", 0.4897, 0.1152, 0.6003], ["O", 0.8385, 0.1529, 0.9683], ["O", 0.6717, 0.8282, 0.9681], ["O", 0.1999, 0.2274, 0.8732], ["Nb", 0.1101, 0.6148, 0.6626], ["Y", 0.9531, 0.4618, 0.9285], ["Nb", 0.4737, 0.8384, 0.9438], ["O", 0.1454, 0.3283, 0.5574], ["O", 0.4433, 0.5763, 0.6449], ["O", 0.8512, 0.1759, 0.6531], ["Nb", 0.2722, 0.3836, 0.6287], ["O", 0.1809, 0.3451, 0.9695], ["Nb", 0.1887, 0.1252, 0.7429], ["O", 0.8378, 0.686, 0.9672], ["O", 0.1498, 0.9754, 0.8679], ["O", 0.4047, 0.3359, 0.6198], ["O", 0.1611, 0.471, 0.9228], ["O", 0.3572, 0.8371, 0.9212], ["O", 0.9908, 0.6529, 0.6152], ["O", 0.173, 0.8345, 0.5568], ["O", 0.2216, 0.3207, 0.6682], ["O", 0.8762, 0.2883, 0.7811], ["O", 0.668, 0.944, 0.9257], ["Nb", 0.2502, 0.411, 0.7002], ["O", 0.6493, 0.8346, 0.5586], ["O", 0.3261, 0.033, 0.6575], ["O", 0.0914, 0.3609, 0.7253], ["O", 0.5295, 0.2018, 0.9167], ["O", 0.3396, 0.1559, 0.5584], ["O", 0.8885, 0.9719, 0.8753], ["O", 0.1043, 0.4482, 0.639], ["Nb", 0.0298, 0.8329, 0.9431], ["O", 0.6565, 0.8434, 0.6689], ["O", 0.3576, 0.3001, 0.8238], ["O", 0.2606, 0.0412, 0.7653], ["O", 0.9279, 0.9576, 0.6482], ["O", 0.5735, 0.9992, 0.6361], ["Nb", 0.7141, 0.2152, 0.8052], ["O", 0.9938, 0.368, 0.5952], ["O", 0.6762, 0.3342, 0.5563], ["O", 0.8539, 0.8431, 0.9309], ["Y", 0.6271, 0.0061, 0.5864], ["O", 0.5629, 0.2483, 0.7921], ["O", 0.3554, 0.1755, 0.9677], ["O", 0.6623, 0.4958, 0.9293], ["O", 0.0082, 0.5287, 0.5562], ["O", 0.6603, 0.7051, 0.9013], ["Nb", 0.6541, 0.207, 0.8767], ["O", 0.79, 0.1432, 0.7316], ["O", 0.3042, 0.5184, 0.6027], ["O", 0.4945, 0.98, 0.9688], ["O", 0.3587, 0.3493, 0.9275], ["O", 0.1562, 0.8396, 0.9692], ["O", 0.7219, 0.6049, 0.6584], ["O", 0.2149, 0.9631, 0.6089], ["O", 0.8367, 0.1193, 0.6076], ["Nb", 0.6659, 0.6626, 0.9378], ["O", 0.6432, 0.0337, 0.8038], ["O", 0.1259, 0.0111, 0.7135], ["O", 0.6832, 0.5706, 0.6039], ["O", 0.0612, 0.7477, 0.6744], ["Nb", 0.809, 0.5588, 0.6279], ["O", 0.2677, 0.0407, 0.8191], ["O", 0.4866, 0.0015, 0.5551], ["Nb", 0.299, 0.1519, 0.8496], ["Nb", 0.364, 0.1973, 0.7933], ["O", 0.3088, 0.2915, 0.7706], ["O", 0.1196, 0.2161, 0.6098], ["Nb", 0.004, 0.1941, 0.5808], ["O", 0.4542, 0.5598, 0.6984], ["O", 0.9909, 0.9963, 0.9685], ["O", 0.337, 0.663, 0.9683], ["O", 0.6684, 0.8461, 0.6125], ["O", 0.9996, 0.0353, 0.5595], ["O", 0.731, 0.2551, 0.8421], ["O", 0.9759, 0.1321, 0.9198], ["Nb", 0.8513, 0.0231, 0.9447], ["Nb", 0.7699, 0.9742, 0.6404], ["O", 0.014, 0.1071, 0.7559], ["Y", 0.1121, 0.9699, 0.6726], ["Nb", 0.5016, 0.2967, 0.9421], ["O", 0.4753, 0.6524, 0.932], ["O", 0.8269, 0.1565, 0.5579]]}, "definitions": "The barrier for holes is the channel's valence edge less the insulator's, and that for electrons is the insulator's conduction edge less the channel's. By our own rule, the glass's valence edge passes over one filled level for every 20 anions, which in oxides usually puts it 0.2 to 0.7 eV under the highest, and with nitrogen can put it further. Its conduction edge passes over up to as many empty levels that are spread over fewer than ten atoms.", "run_times": ["r²SCAN and HSE06 on the channel's crystal (8 atoms): 8 s on 16 vCPUs (Intel Xeon).", "melt, quench and vibrations of the glass with PET-MAD, 6 runs (99 atoms): 2,454 to 2,585 s each on 4 vCPUs (AMD EPYC).", "r²SCAN relaxation of the glass in the DFT code, 6 runs (99 atoms): 217 to 1,347 s each on 16 vCPUs (AMD EPYC, Intel Xeon).", "levels of the glass in the DFT code, once with HSE06 and twice with dielectric-dependent PBE0, 6 runs (99 atoms): 314 to 1,065 s each on 16 vCPUs (AMD EPYC, Intel Xeon).", "melt and quench of the insulator on the channel with PET-MAD, 10 runs (279 atoms): 1,115 to 1,796 s each on 16 vCPUs (AMD EPYC).", "r²SCAN relaxation of the stack in the DFT code, 10 runs (375 atoms): 280 to 901 s each on 16 vCPUs (Intel Xeon)."]}